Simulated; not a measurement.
{"formula": "Zn2Si2As3P", "space_group": "C2", "property": "point defect", "of": {"defect": "Li on Zn's site"}, "method": {"name": "HSE06 supercell at one k-point, with the atoms held where r²SCAN left them after a search in PBEsol, and corrected for its size", "program": "VASP 6.6.1, with our DFT code for the band gap and the permittivities, and pydefect 0.10.1 for the correction", "known_error": "Only two deep acceptors' levels were checked, which were 0.06 and 0.13 eV deeper than measured."}, "notes": ["Charges from +1 to −1 were calculated, in a supercell of 48 atoms whose images lie 10.3 Å apart. There, at one mean-value k-point, away from Γ, VASP relaxed eight defect structures with PBEsol, and then, with r²SCAN, the best at each charge that the defect held. A relaxation stops, often at its first step in the second functional, once it is predicted to gain under 4 meV more in the first or 8 meV in the second, and that gain is counted. One that runs out of steps may have up to 50 meV left. The size correction (after Kumagai and Oba) uses a static permittivity of 12.2 to 12.3 by axis.", "Only the nearest neighbours are listed, so longer bonds may be left out.", "A shallow level's depth isn't the hybrid's own, since the model takes its mass and permittivity from the study in r²SCAN.", "The remaining notes are on the crystal's structure and ground state.", "The gap in r²SCAN is typically 20 to 30% too narrow, by our tests."], "caution": "Some of these results are doubtful; see the notes after them.", "structure": {"cell": {"a": 12.112, "b": 5.557, "c": 5.537, "beta": 116.85}, "sites": [["Zn", "4c", 0.1212, 0, 0.8621], ["Si", "4c", 0.1232, 0.514, 0.3786], ["As", "2a", 0, 0.2726, 0], ["As", "4c", 0.2499, 0.7599, 0.2611], ["P", "2b", 0, 0.74, 0.5]], "relaxed_in": "r²SCAN", "starting_structure": "a calculated one from the Materials Project"}, "values": {"host_band_gap_eV": 1.79, "stable_charges": [0, -1], "transition_levels": [{"charges": "0/-1", "above_valence_band_eV": 0.03, "below_conduction_band_eV": 1.76, "kind": "shallow acceptor"}]}, "ground_state": {"method": "r²SCAN", "program": "our DFT code", "energy_above_hull_meV_per_atom": 4, "magnetic_order": "none"}, "notes_on_the_results": {"notes": ["VASP then ran HSE06 on two of the defect's structures and on the perfect cell, with the atoms held. Those are the states that were stable in r²SCAN or might become so, and the hybrid hasn't tested any other charge. The valence-band top is the perfect cell's highest level, moved by r²SCAN's step from its k-point to the true top, and the gap of 1.8 eV is HSE06's by our DFT code.", "As the Fermi level rises through the gap, the defect's charge goes from 0 to −1. (0/−1) is shallow: no deeper state of its hole was found, and a hydrogen-like model with a calculated band mass of 0.3 free-electron masses binds it by roughly 0.028 eV. No positive state was found to be stable in the gap.", "Counting from the valence-band top, the study from r²SCAN's energies, in the same gap, has (0/−1) shallow, about 0.028 eV from the valence-band top by a hydrogen-like model.", "At a charge of −1, it has 1 P at 2.38 Å and 3 As at 2.44 Å, where Zn had 1 P at 2.37 Å and 3 As at 2.45 Å.", "In HSE06 some of the charge is in a band at a charge of 0, so that state is left out.", "These further numbers aren't settled. A state at a charge of 0 isn't counted, since some of the charge is in a band. If it is counted, then by HSE06's own states, at 0 and −1, (0/−1) lies 0.12 eV above the valence-band top. The energy of so spread a hole depends on the cell. At its one k-point, the perfect crystal's highest filled level lies 0.19 eV below the valence-band top, and the hole gains up to 0.13 eV by exchange with itself."]}, "run_times": {"this_property": ["Our DFT code, r²SCAN single point (8 atoms, 60 k-points): 9 s on 4 vCPUs (AMD EPYC).", "Our DFT code, HSE06 single point with band energies (8 atoms, 5×5×5 k-mesh, bands at 3 k-points): 1.8 min on 16 vCPUs (AMD EPYC).", "Our DFT code, r²SCAN single point with band energies (8 atoms, 135 k-points, bands at 4 k-points): 13 s on 4 vCPUs (AMD EPYC).", "Our DFT code, r²SCAN DFPT Γ-point phonons, permittivity and Born charges with their ground state (8 atoms, 128 k-points, 9×9×9 k-mesh for the density and further k-points of its own for the field's response): 88 s on 16 vCPUs (AMD EPYC).", "pydefect, finite-size charge corrections, 8 runs: 2 to 3 s each on 4 vCPUs, summing to 17 s.", "Its runs, timed or not, include those on the perfect crystal, and the semilocal search for the defect's structures."]}}